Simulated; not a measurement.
{"formula": "La2O(CN2)2", "space_group": "C2/c", "property": "refractive index and optical absorption", "method": {"name": "r²SCAN by independent particles, moved to HSE06's gap, without excitons, local fields, phonons or spin–orbit coupling", "program": "dft", "known_error": "In our tests on 54 crystals with direct gaps over 1.2 eV, it missed the refractive index measured below the gap by 3% on average, while Abbe numbers were about a quarter too high, and absorption near the edge was often only half the measured."}, "notes": ["Local fields, which are strong in a molecule or a molecular ion, would lower the index most along its bonds, and can halve the birefringence, though they hardly changed a carbonate's. r²SCAN misplaces the f levels of La, so the transitions from or to them are unreliable.", "Coordinates of k are in the reciprocal axes of the conventional cell.", "The remaining notes are on the crystal's structure and ground state.", "The gap in r²SCAN is typically 20 to 30% too narrow, by our tests."], "values": {"refractive_index_at_long_wavelengths": 2.08, "electronic_permittivity": 4.33, "refractive_index_at_589_nm": 2.13, "refractive_index_at_589_nm_by_polarisation": {"at 32° from a": 1.94, "along b": 2.12, "at 47° from c": 2.32}, "birefringence_at_long_wavelengths": 0.344, "birefringence_at_589_nm": 0.378, "abbe_number": 29, "onset_of_direct_absorption_at_1_per_μm_eV": 4.77, "onset_above_band_gap_eV": 0.23, "onset_of_direct_absorption_at_10_per_μm_eV": 5.09, "direct_absorption_at_589_nm_per_μm": 0, "efficiency_of_an_ideal_solar_cell_0.5_μm_thick_by_direct_absorption_percent": 0.0}, "structure": {"cell": {"a": 13.54, "b": 6.261, "c": 6.108, "beta": 104.75}, "sites": [["La", "8f", 0.1006, 0.2145, 0.0753], ["C", "8f", 0.1526, 0.2737, 0.6116], ["O", "4e", 0, 0.974, 0.25], ["N", "8f", 0.0922, 0.3823, 0.4704], ["N", "8f", 0.2084, 0.1583, 0.7524]], "relaxed_in": "r²SCAN", "starting_structure": "a measured one from the Crystallography Open Database"}, "ground_state": {"method": "r²SCAN", "program": "dft", "energy_above_hull_meV_per_atom": 0, "magnetic_order": "none"}, "notes_on_the_results": {"notes": ["Every transition is moved up by 0.88 eV, which makes the least direct gap 4.75 eV, as in HSE06. The band gap in HSE06 is 4.54 eV, and without phonons nothing is absorbed between the two.", "The transition across r²SCAN's least direct gap, at a point near k = (0.5, 0, −0.45), is weak: its Kane energy 2|p|²/m is 0.31 eV, as a mean over polarisations. The first transition at that point whose mean Kane energy is 1 eV or more lies 0.72 eV higher.", "Some polarisation reaches 1 per μm at 4.75 eV, and at 4.93 eV all of them do, a spread of 0.18 eV.", "Up to 12 eV, the mean ε₂, smoothed, has peaks of 4.8 at 6.1 eV, 5.2 at 7.2 eV and 5.8 at 9.9 eV.", "The onsets share the error of HSE06's gap. In our tests on crystals other than halides to which it gave 4 to 6 eV, HSE06 missed 14 measured band gaps by 0.4 eV on average, nearly always too narrow, and 28 edges of absorption by as much, either way."]}, "run_times": {"this_property": ["HSE06 single point with band energies (18 atoms, 24 k-points, bands at 4 k-points): 81 s on 16 vCPUs (AMD EPYC).", "r²SCAN single point with independent-particle optics, 2 runs (18 atoms, 75 k-points): 19 s (1 k-point for the optics, 80 empty bands) and 5.5 min (102 empty bands) on 4 vCPUs (AMD EPYC).", "Together these used 45 vCPU-minutes."]}}